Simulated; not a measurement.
{"formula": "MgBeSi2As4", "space_group": "I-4", "property": "refractive index and optical absorption", "method": {"name": "r²SCAN by independent particles, moved to HSE06's gap, without excitons, local fields, phonons or spin–orbit coupling", "program": "dft", "known_error": "In our tests on 54 crystals with direct gaps over 1.2 eV, it missed the refractive index measured below the gap by 3% on average, while Abbe numbers were about a quarter too high, and absorption near the edge was often only half the measured."}, "notes": ["The onsets share the error of HSE06's gap. In our tests on 150 semiconductors to which it gave 1 to 4 eV, HSE06 missed the measured gap by 0.3 eV on average, and was up to about 1 eV too narrow in ionic ones.", "The remaining notes are on the crystal's structure and ground state.", "The gap in r²SCAN is typically 20 to 30% too narrow, by our tests."], "caution": "Some of these results are doubtful; see the notes after them.", "structure": {"cell": {"a": 5.576, "c": 10.884}, "sites": [["Mg", "2a", 0, 0, 0], ["Be", "2c", 0, 0.5, 0.25], ["Si", "2b", 0, 0, 0.5], ["Si", "2d", 0, 0.5, 0.75], ["As", "8g", 0.2299, 0.2408, 0.3665]], "relaxed_in": "r²SCAN", "starting_structure": "a calculated one from the Open Quantum Materials Database"}, "values": {"refractive_index_at_long_wavelengths": 3.03, "electronic_permittivity": 9.17, "refractive_index_at_589_nm": 3.44, "refractive_index_at_589_nm_by_polarisation": {"across c": 3.41, "along c": 3.5}, "birefringence_at_long_wavelengths": 0.042, "birefringence_at_589_nm": 0.092, "abbe_number": null, "onset_of_direct_absorption_at_1_per_μm_eV": 2.29, "onset_above_band_gap_eV": 0.5, "onset_of_direct_absorption_at_10_per_μm_eV": 2.7, "direct_absorption_at_589_nm_per_μm": 0.36, "efficiency_of_an_ideal_solar_cell_0.5_μm_thick_by_direct_absorption_percent": 15.1}, "ground_state": {"method": "r²SCAN", "program": "dft", "energy_above_hull_meV_per_atom": 47, "magnetic_order": "none"}, "notes_on_the_results": {"notes": ["Every transition is moved up by 0.31 eV, which makes the least direct gap 1.79 eV, as in HSE06. That is also its band gap.", "The transition across r²SCAN's least direct gap, at Γ, is weak: its Kane energy 2|p|²/m is 0.04 eV, as a mean over polarisations (0.07 across c and 0.00 along c). That is summed over the 3 transitions within about 0.03 eV of the lowest. The first transition at that point whose mean Kane energy is 1 eV or more lies 0.51 eV higher.", "Direct absorption that is under 1 per μm, but can still matter in a thick piece, begins at the least direct gap of 1.79 eV.", "Up to 9 eV, the mean ε₂, smoothed, has peaks of 17 at 4.3 eV and 18 at 5.1 eV.", "Light of 589 nm lies above the direct gap, so the index there is the real part of a complex one, which we haven't tested and which can change fast with the wavelength. The mean index rises by 0.4409 from 656 to 486 nm, for an Abbe number of 5.5, which doesn't count, since the crystal absorbs at or near those wavelengths.", "Sunlight (AM1.5G) offers 19.9 mA/cm² above the band gap of 1.79 eV, of which a film 500 nm thick on a mirror, with no reflection at its front, absorbs 11.1. With only the radiative loss of a perfect absorber with that gap, a film's efficiency would be 15.1%.", "Spin–orbit coupling, which is left out, narrows the band gap by 0.10 eV, and may move the onsets by as much."]}, "run_times": {"this_property": ["HSE06 single point with band energies (8 atoms, 5×5×5 k-mesh, bands at 4 k-points): 33 s on 16 vCPUs (AMD EPYC).", "r²SCAN single point with independent-particle optics, 2 runs (8 atoms, 5×5×5 k-mesh): 9 s (1 k-point for the optics, 12 empty bands) and 55 s (33 empty bands) on 4 vCPUs (AMD EPYC).", "Together these used 13 vCPU-minutes."]}}